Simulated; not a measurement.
{"film": "amorphous GeO₂", "guest": "Mo", "method": "Plane-wave PAW DFT in our DFT code, at Γ, in fixed periodic cells with one added atom of the guest. Many starts were proposed by a learned potential, and r²SCAN found every structure here, with a cutoff of 330 eV, coarse grids and a held total spin. Energies are single points at those structures, with a free spin and the program's search for lower electronic states, in r²SCAN, r²SCAN+rVV10 and PBEsol at 570 eV, and in HSE06 and DD-PBE0 at 510 eV. (The cutoffs are smooth, and the program's warnings quote their upper ends, 10% higher.) Another method may prefer another site, spin or path than r²SCAN's. DD-PBE0 is PBE0 with 1/ε∞ of exact exchange, here 0.4. A full shell with a wide gap was tested for a magnetic state only in r²SCAN. There is no spin–orbit coupling, and no thermal or zero-point term. A cell's highest filled and lowest empty Kohn–Sham levels are given where they lie at the guest, shifted for its images, which can put them outside the gap.", "cells": "The film is modelled by 6 periodic cells, with no surface, which were chosen from 11 for a low energy and a wide gap. First the learned potential PET-MAD-S 1.6 quenched them from the melt at a median rate of about 60 K/ps, with springs to keep hot anions from pairing. r²SCAN, in an earlier build of our DFT code, then aged each by keeping whichever of over 100 local disturbances lowered it, and r²SCAN+rVV10 relaxed it to zero stress. This record uses 2 of them.", "check_against_measurements": "We found no measured energy of solution or charge level to check these against. Ten ions' bonds in silica, two silicate glasses and As₂Se₃ were a mean of 3.7% from those in X-ray absorption, and mostly too long, which missed our mark of 3%. The measured ions have compensating charges nearby, which these lack, and six are in a glass of another composition.", "known_errors": "Cells scatter by a median 0.14 eV, and in 10 trials another seed's first search moved the stablest energy by a mean of 0.15 eV (each about 6% of a typical one), and at worst by 0.65 eV. In cells four times as large, 9 energies at charge +1 moved by a mean of 0.02 eV (about 1%), 16 at +2 by 0.10 eV (2%), and 10 at higher charges by 0.25 eV (5%), and at worst by 0.53 eV. About a tenth of charged sites have a potential that is centred away from the guest, and can be further off. VASP's r²SCAN, at the same structures, differed from 21 energies of solution by a mean of 0.04 eV (1.5%). A search twice as hard found a site over 0.1 eV lower for 16 of 81 charges, and ended that much higher for 3. Real films have rarer and deeper sites, and other defects, than a few small cells do, and their density may differ.", "film_alone": {"atoms_in_a_cell": {"Ge": 36, "O": 72}, "density_g_per_cm3": 3.45, "r²SCAN_permittivity_at_Γ_as_a_median_of_three_cells": {"static": 5.12, "optical": 2.5}, "gap_at_Γ_eV": {"r²SCAN": 4.08, "r²SCAN+rVV10": 4.04, "PBEsol": 3.39, "HSE06": 5.33, "DD-PBE0": 7.73}}, "definitions": "An energy of solution is that of moving one atom from its own crystal (bcc Mo, relaxed in each semilocal method on a dense mesh), or from the vacuum, to the lowest site found in a cell. Any electrons go to or from the middle of that method's gap. A real contact sets another Fermi level, and each eV higher adds the charge × 1 eV, so a negative energy needn't mean that the metal dissolves. A charge is the whole cell's, and needn't be the guest's oxidation state. Its images are corrected by Kumagai and Oba's scheme. Charges from 0 to +3 were tried. A learned potential relaxed over 100 starts in a cell, in its voids and its bonds, and at each charge r²SCAN relaxed the lowest few and some others. In cell 1 r²SCAN also started from low sites found there for Cr. The guest replaces no atom, so a slow reaction with the film could end lower. A charge has values only if r²SCAN leaves no loose electron, hole or spin in the film in at least half of the cells, though the film's own bonds may take up or give a pair of electrons. A level under 0 or over the gap lies in a band. Two of the film's atoms count as bonded up to 0.33 Å over their covalent radii's sum, unless both are Si, Ge, B or P and they share two or more N, O or C neighbours. A bond is listed as broken or made only if their distance also changes by over 0.5 Å, and a metal's contacts with metals, Si or Ge aren't listed.", "stablest_charge_at_mid-gap": {"r²SCAN": "+1", "r²SCAN+rVV10": "+1", "PBEsol": "+1", "HSE06": "+1", "DD-PBE0": "+2"}, "references'_moments_μB": {"the_free_atom": 6.0}, "mean_charge_levels_over_the_valence_edge_eV": {"r²SCAN": {"+2/+1": 1.71}, "r²SCAN+rVV10": {"+3/+2": 1.26, "+2/+1": 1.71, "+1/0": 3.02}, "PBEsol": {"+3/+2": 1.03, "+2/+1": 1.53, "+1/0": 2.96}, "HSE06": {"+3/+2": 2.1, "+2/+1": 2.61, "+1/0": 3.81}, "DD-PBE0": {"+3/+2": 3.51, "+2/+1": 4.0, "+1/0": 4.93}}, "methods_agree_on": {"the_stablest_charge": false, "the_sign_from_its_crystal": true, "the_sign_from_the_free_atom": true}, "by_charge": {"+2": {"mean_from_its_crystal_eV": {"r²SCAN+rVV10": -0.52, "PBEsol": -0.56}, "mean_from_the_free_atom_eV": {"r²SCAN+rVV10": -6.5, "PBEsol": -7.68, "HSE06": -5.92}, "r²SCAN_lowest_sites": {"cell 1": {"charge_correction_in_that_eV": 1.11, "film's_bonds_changed": {"broken": {"Ge–O": 2}, "made": {"Ge–O": 1}}, "neighbours_Å": "O 1.86, O 1.88, O 1.97, O 2.12, O 2.20", "guest's_Bader_charge_e": 2.29, "cell's_moment_μB": 2.0, "guest's_Hirshfeld_moment_μB": 1.58, "highest_filled_level": {"over_the_film's_valence_edge_eV": 1.11, "share_on_the_guest": 0.6}, "lowest_empty_level": {"over_the_film's_valence_edge_eV": 2.84, "share_on_the_guest": 0.33}}, "cell 2": {"charge_correction_in_that_eV": 1.27, "film's_bonds_changed": {"broken": {"Ge–O": 4}, "made": {"Ge–O": 2}}, "neighbours_Å": "O 1.72, O 1.80, O 1.81, O 1.83, O 2.31, O 2.79", "guest's_Bader_charge_e": 2.82, "cell's_moment_μB": 0, "lowest_empty_level": {"over_the_film's_valence_edge_eV": 1.71, "share_on_the_guest": 0.56}}}}, "+3": {"mean_from_its_crystal_eV": {"r²SCAN": 0.32, "r²SCAN+rVV10": 0.24, "PBEsol": 0.1}, "mean_from_the_free_atom_eV": {"r²SCAN": -5.29, "r²SCAN+rVV10": -5.75, "PBEsol": -7.02, "HSE06": -5.36, "DD-PBE0": -5.08}, "r²SCAN_lowest_sites": {"cell 1": {"charge_correction_in_that_eV": 2.36, "film's_bonds_changed": {"broken": {"Ge–O": 3}, "made": {"Ge–O": 3}}, "neighbours_Å": "O 1.66, O 1.88, O 2.01, O 2.13, O 2.13", "guest's_Bader_charge_e": 2.53, "cell's_moment_μB": 1.0, "guest's_Hirshfeld_moment_μB": 0.79, "highest_filled_level": {"over_the_film's_valence_edge_eV": -0.0, "share_on_the_guest": 0.54}, "lowest_empty_level": {"over_the_film's_valence_edge_eV": 1.81, "share_on_the_guest": 0.62}, "atoms_within_3.6_Å_of_the_guest_xyz": "O 1.40 0.87 0.19; O -1.05 0.84 -1.31; O 0.68 -1.50 -1.15; O -1.42 0.84 1.34; O -0.06 -1.13 1.80; Ge -1.02 -0.01 2.91; O 0.73 0.48 -3.15; Ge 1.43 -3.07 -0.59; Ge -1.41 0.84 -3.06"}, "cell 2": {"charge_correction_in_that_eV": 2.01, "film's_bonds_changed": {"broken": {"Ge–O": 4}, "made": {"Ge–O": 3}}, "neighbours_Å": "O 1.82, O 1.86, O 1.87, O 1.91, O 2.34, O 2.60", "guest's_Bader_charge_e": 2.61, "cell's_moment_μB": 1.0, "guest's_Hirshfeld_moment_μB": 0.77, "highest_filled_level": {"over_the_film's_valence_edge_eV": 0.38, "share_on_the_guest": 0.58}, "lowest_empty_level": {"over_the_film's_valence_edge_eV": 1.29, "share_on_the_guest": 0.58}, "atoms_within_3.6_Å_of_the_guest_xyz": "O 0.56 -0.52 1.65; O 1.46 0.96 -0.66; O -0.78 -0.74 -1.53; O -1.20 1.41 0.46; O 1.17 -1.96 -0.51; O -1.76 -1.62 1.01; Ge -0.15 -2.40 -1.66; Ge -0.02 0.17 3.18; Ge 3.21 0.76 -0.42; O 0.66 1.77 3.01"}}}}, "doubts": ["The cells are too small for a higher charge, which may be stabler.", "Some of these results are doubtful; see the notes after them."], "notes_on_the_results": {"doubts": ["At charge +2, the cells' sites rank quite differently in DD-PBE0 than in r²SCAN, so the mean there is probably too high, and its levels unsure."]}, "run_times": ["the guest's starting places, by geometry alone, 2 runs: 15 to 16 s each on 4 vCPUs (AMD EPYC).", "relaxations with a learned potential, and not DFT, 16 runs (109 atoms): 3 to 66 s each on one shared H100.", "relaxations at each charge, in r²SCAN at the searches' cutoff, in our DFT code, 2 runs (109 atoms): 2,064 to 3,353 s each on 16 vCPUs (AMD EPYC).", "relaxations at each charge, in r²SCAN at the searches' cutoff, in our DFT code, 6 runs (109 atoms): 292 to 2,125 s each on 4 vCPUs (AMD EPYC 9755, Intel Xeon).", "single points in r²SCAN, then r²SCAN+rVV10, then PBEsol, with the search for lower states, in our DFT code, 10 runs (108 to 109 atoms): 54 to 676 s each on 8 vCPUs (AMD EPYC, AMD EPYC 9755, Intel Xeon).", "single points in HSE06, then DD-PBE0, with the search for lower states, in our DFT code, 2 runs (108 atoms): 15 s each on one H200.", "relaxations of the film with the guest taken out, in r²SCAN at the searches' cutoff, in our DFT code, 2 runs (108 atoms): 1,276 to 3,477 s each on 4 vCPUs (AMD EPYC 9755, Intel Xeon).", "single points in r²SCAN, with the search for lower states, in our DFT code, 2 runs (108 atoms): 195 to 241 s each on 8 vCPUs (AMD EPYC, AMD EPYC 9755).", "single points in HSE06, then DD-PBE0, with the search for lower states, in our DFT code, 8 runs (109 atoms): 29 to 63 s each on one H100.", "the free atom in r²SCAN, in our DFT code (1 atoms): 24 s on 8 vCPUs (AMD EPYC).", "the free atom in r²SCAN+rVV10, in our DFT code (1 atoms): 32 s on 8 vCPUs (AMD EPYC).", "the free atom in PBEsol, in our DFT code (1 atoms): 15 s on 8 vCPUs (AMD EPYC).", "the free atom in HSE06, in our DFT code (1 atoms): 23 s on 8 vCPUs (AMD EPYC).", "the free atom in DD-PBE0, in our DFT code (1 atoms): 63 s on 8 vCPUs (AMD EPYC).", "the guest's own crystal, relaxed in r²SCAN, in our DFT code (1 atoms): 11 s on 8 vCPUs (AMD EPYC).", "the guest's own crystal, relaxed in r²SCAN+rVV10, in our DFT code (1 atoms): 14 s on 8 vCPUs (AMD EPYC).", "the guest's own crystal, relaxed in PBEsol, in our DFT code (1 atoms): 8 s on 8 vCPUs (AMD EPYC)."]}